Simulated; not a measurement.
{"formula": "BaPu(BO3)2", "space_group": "R-3", "property": "refractive index and optical absorption", "method": {"name": "r²SCAN by independent particles, moved to HSE06's gap, without excitons, local fields, phonons or spin–orbit coupling", "program": "dft", "known_error": "We have no test on magnets, and in our tests on 54 other crystals with direct gaps over 1.2 eV, it missed the refractive index measured below the gap by 3% on average."}, "notes": ["Spin–orbit coupling, which is left out, splits a partly filled f shell, and may change the gap and this spectrum markedly.", "The onsets share the error of HSE06's gap. We have no test on such magnets, and in our tests on four magnetic dioxides of actinides HSE06 missed the measured gap by 0.3 eV on average.", "The remaining notes are on the crystal's structure and ground state.", "A partly filled 5f shell has several states in r²SCAN, and a calculation can end in one that is up to 0.1 eV per atom above the lowest, with another gap and another ranking of the magnetic orders.", "r²SCAN puts the filled 5f levels of plutonium too high and the empty ones too low, so the real gap may be much wider than r²SCAN's, as it was by 1.5 to 2 eV in our tests of three dioxides.", "r²SCAN can choose the wrong magnetic order, or give one to a crystal that really has none."], "caution": "Some of these results are doubtful; see the notes after them.", "structure": {"cell": {"a": 5.261, "c": 17.935}, "sites": [["Ba", "3a", 0, 0, 0], ["Pu", "3b", 0, 0, 0.5], ["B", "6c", 0, 0, 0.2409], ["O", "18f", 0.0456, 0.4434, 0.9089]], "relaxed_in": "r²SCAN", "starting_structure": "a calculated one from the Alexandria database"}, "values": {"refractive_index_at_long_wavelengths": 1.81, "electronic_permittivity": 3.26, "refractive_index_at_589_nm": 1.85, "refractive_index_at_589_nm_by_polarisation": {"across c": 1.89, "along c": 1.75}, "birefringence_at_long_wavelengths": 0.112, "birefringence_at_589_nm": 0.136, "abbe_number": 22, "onset_of_direct_absorption_at_1_per_μm_eV": 2.96, "onset_above_band_gap_eV": 0.06, "onset_of_direct_absorption_at_10_per_μm_eV": 4.65, "direct_absorption_at_589_nm_per_μm": 0, "efficiency_of_an_ideal_solar_cell_0.5_μm_thick_by_direct_absorption_percent": 4.6}, "ground_state": {"method": "r²SCAN", "program": "dft", "energy_above_hull_meV_per_atom": 57, "magnetic_order": "ferromagnetic", "kind_of_order_is_decided_in_this_method": false}, "notes_on_the_results": {"notes": ["Every transition is moved up by 1.66 eV, which makes the least direct gap 2.90 eV, as in HSE06. That is also its band gap.", "The transition across r²SCAN's least direct gap, at Γ, is forbidden or nearly so: its Kane energy 2|p|²/m is under 0.01 eV. No transition at that point up to 3.0 eV higher has a mean Kane energy of 1 eV.", "Some polarisation reaches 1 per μm at 2.94 eV, and at 3.48 eV all of them do, a spread of 0.53 eV. By axis, it is first reached at 2.94 eV across c and 3.48 eV along c.", "Up to 10 eV, the mean ε₂, smoothed by 0.1 eV, has peaks of 0.53 at 3.6 eV, 1.8 at 4.8 eV, 2.0 at 6.0 eV and 1.9 at 7.7 eV.", "Sunlight (AM1.5G) offers 2.5 mA/cm² above the band gap of 2.90 eV, of which a film 500 nm thick on a mirror, with no reflection at its front, absorbs 1.9. With only the radiative loss of a perfect absorber with that gap, a film's efficiency would be 4.6%. That is as uncertain as the absorption near the edge.", "The shift exceeds the gap that it corrects, so the strength of the absorption near the edge is uncertain. Where that absorption is strong, the index is uncertain too, even at long wavelengths. In a magnet one shift for all transitions is crude, and those within an ion's own shell, which colour many such crystals, are missing. Local fields, which are strong in a molecule or a molecular ion, would lower the index most along its bonds, and can halve the birefringence. With Pu, spin–orbit coupling could lower the edge by anything from almost nothing to about 1.2 eV, and no value from this spectrum is corrected for that. If p, d or f levels of Pu form a band edge, spin–orbit coupling mixes them, which can brighten a weak or forbidden transition, though not one that parity forbids, and can shrink the spread between polarisations. r²SCAN misplaces the f levels of Pu, so the transitions from or to them are unreliable.", "The remaining notes are on the crystal's structure and ground state.", "The ground state's moments on plutonium are the spins alone, without the orbital moments that spin–orbit coupling brings. The real moments on plutonium, and their order, may be quite different, or they may vanish.", "The magnetic order is undecided, since the lowest states are too close to rank with confidence."]}, "run_times": {"this_property": ["HSE06 single point with band energies, 2 runs (10 atoms, 4×4×4 k-mesh, bands at 2 k-points, spin-polarised): 80 s to 2.0 min each on 16 vCPUs (Intel Xeon).", "PBEsol+U single point, 2 runs (10 atoms, 25 k-points, spin-polarised): 6 to 7 s each on 4 vCPUs (Intel Xeon).", "PBEsol+U search for the lowest filling of the orbitals (10 atoms, 25 k-points, spin-polarised, light settings): 53 s on 4 vCPUs (Intel Xeon).", "r²SCAN single point with independent-particle optics, 2 runs (10 atoms, 8×8×8 k-mesh, spin-polarised): 20 s (1 k-point for the optics, 31 empty bands) and 6.9 min (49 empty bands, k·p interpolation between the k-points) on 16 vCPUs.", "Together these used 2.9 vCPU-hours."]}}